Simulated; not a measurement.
{"property": "capture of carriers at a defect's level", "host": "monoclinic HfO₂", "formula": "HfO2", "space_group": "P2_1/c", "defect": "Zr on a site of Hf next to an interstitial N", "symbol": "Zr_Hf–N_i", "level": "(+1/0)", "method": "Every value is calculated by DFT, and not measured, in our plane-wave PAW DFT code. Each is under its method's name: the screened hybrid HSE06; DD-r²SCAN, which is r²SCAN with a share of 1/ε∞ = 0.22 of unscreened exact exchange; the middle-range hybrid HISS; or plain r²SCAN, whose gap is too narrow. The cell has 144 sites, on r²SCAN's lattice, with one mean-value k-point and smooth cutoffs centred on 510 eV (HSE06 and HISS) and 540 eV (DD-r²SCAN and r²SCAN). Each charge's start came from a search of many sites, shapes and spins in r²SCAN and HSE06, on an earlier build. HSE06 relaxed those starts. To find two states that a downhill path joins, one charge's structure is then given the other charge and relaxed. Each method relaxed both states at those spins, and followed each along the line through the minima, with closed shells kept unpolarised. Lower electronic states were searched for at both minima's structures, and not at the other points. The points take a looser SCF tolerance than the default, which moved a test's energy by under 0.2 meV. Where the carrier leaves its orbital on the defect, the difference of the two curves is extended as a straight line. Levels have Kumagai and Oba's correction (Phys. Rev. B 89, 195205), and count from that method's own band edges. The ions beyond the cell are added, as a second vibration that a point charge displaces, to the relaxation energies, Huang–Rhys factors, light, barriers and cross-sections. Cross-sections follow Alkauskas, Yan and Van de Walle (Phys. Rev. B 90, 075202), on each method's anharmonic curves. All take HSE06's electron–phonon coupling with the bands within 26 meV of the edge, uncorrected for the cell's charge, and a point charge's Sommerfeld factor at HSE06's harmonic mean mass. That analysis is by our own code. There is no spin–orbit coupling, dispersion term, vibrational entropy or narrowing of the gap by vibrations.", "lab_check": {"result": "This kind missed most of the marks that were set before it was compared with measurements. Only its levels passed. The figures are HSE06's, mostly for Si, Ge and GaN, and no gate oxide or silicon nitride was checked.", "levels": "Passed in HSE06 and DD-r²SCAN, and missed in the other two. 55 of 57 were found, and missed by 0.13 eV on average (10% of the gap), and by up to 0.67. DD-r²SCAN's missed by 0.13, HISS's by 0.18 and r²SCAN's by 0.28. Differences within a host missed by 0.14 eV, which is 90% of their mean size, though those over 0.2 eV had the right sign in 93% of pairs. The only three in oxides (Ga₂O₃ and ZnO) were all about 0.4 eV too shallow (34 to 71% of their depth). HSE06's gaps of GaN and AlN are 8% too narrow, and the other hybrids' 5 to 16% too wide. Oxides' gaps may be further off.", "relaxation_energies": "Missed. 20 were too large by 0.17 eV on average (53% of the measured mean), as an offset and not a factor, and the other hybrids' were larger still. In GaN about 0.07 eV of that comes from how the measured ones are defined. Changes within a host were good to 28%, and those over 0.1 eV had the right sign in 96% of pairs. Ten phonon energies were 37% too low, largely as they leave out the ions beyond the cell.", "light": "Missed. All 16 energies were too low, by 0.45 eV on average (17%; DD-r²SCAN's missed by 12% and HISS's by 11%) and by up to 1.3 in ZnO, though changes over 0.2 eV within a host all had the right sign. Ten widths in GaN were within 11% on average, but their order was unreliable.", "cross_sections": "Missed badly. 30 of 44 got a value. The 16 that release under three times their relaxation energy were off by a median factor of 10, and by up to 10⁵. The other 14 were off by a median factor of about 6,000, and by up to 10¹⁰ or more, nearly all too low, as were all 7 at attractive centres.", "barriers": "Missed. The cross-sections' own had a value for only 11, which missed by 0.02 eV on average, or as much as their size. Of the 16 classical barriers on the curves, 8 were under 0.1 eV, and the rest were 0.12 to 2.3 eV. So a high barrier or a small cross-section here doesn't show that the real capture is slow."}, "known_error": "A random sample, of 69 levels of 25 defects, was repeated in HSE06 in a cell about twice as large, at one k-point. In gaps over 2 eV the levels moved by 0.3% of the gap on average, the relaxation energies by 1.5% of their mean and the barriers by 5% of theirs. In narrower gaps those were 1.3%, 7% and 27%, the last mostly in a few cases. Cross-sections typically moved under twofold, but at worst by over 10⁵ (in Ge). By the later, fuller set of those repeats, about one in nine distances between the minima, and one in seven Huang–Rhys factors, moved by 10% or more. Searching 26 crossings in all coordinates changed their barriers by about 20% of their mean, and lowered 5 by over 0.1 eV. In a small cell, VASP's HSE06 repeated 172 sums of the two relaxation energies to 0.3% of their mean in the wider gaps, and to 0.5% in the narrower. In one more it ended in another electronic state, and was 55% higher. A barrier that rests on an extended curve is rough. Searching 61 defects again, with three times the random moves, found a lower state at 7 of their 183 stable charges (4%).", "definitions": "Q is the mass-weighted distance along the straight line from the higher charge's minimum (x = 0) to the lower's (x = 1). A charge's relaxation energy is its energy at the other's structure above its own minimum. Its phonon energy is from the cell's curvature along Q about that minimum, and its Huang–Rhys factor counts the phonons in its relaxation. A barrier on the curves is the least classical energy at which the two states meet, with the carrier at its band's edge. Tunnelling or a crossing off the line can make a real activation energy far lower, and a repulsive centre's field adds to it. Marcus's is (released − λ)²/4λ, for the mean relaxation energy λ, where the two are within twofold. A capture is inverted if it releases more than the final charge's relaxation energy. Light's energies are vertical ones, between the level and that band's edge. They're given where they lie in the gap and both charges keep the carrier on the defect, and don't show that it glows. A width is at half height, for a Gaussian. It takes one vibration along the line for all those in the cell, and so is narrower than they would give wherever soft and stiff ones both take part. A cross-section is for direct capture by many phonons alone, into one final structure, and is the coefficient over √(3kT/m), with the density-of-states mass. It leaves out capture through excited or hydrogen-like states, other vibrations, Auger capture and light, so a real one can be far larger. The carrier is taken to be in its band, though many oxides trap holes by themselves. A host's atom between the sites, with an empty site beside it, has sometimes just swung aside by about 1 Å, with its bonds whole. A small v is a vacancy.", "notes_with_values_in_HSE06_unless_they_name_another_method": ["In this host HSE06 traps a hole with no defect, about 0.11 eV from its band's edge. So a defect binds one only by as much as its level is deeper than that.", "Some of these results are doubtful; see the notes after them."], "band_gap_eV": {"HSE06": 5.72, "DD-r²SCAN": 6.58, "HISS": 6.58, "r²SCAN": 4.59}, "level_above_valence_band_eV": {"HSE06": 5.26, "DD-r²SCAN": 5.73, "HISS": 5.91, "r²SCAN": 4.43}, "distance_between_the_minima_u½Å": {"HSE06": 1.89, "DD-r²SCAN": 1.9, "HISS": 1.7, "r²SCAN": 1.85}, "longest_move_of_an_atom_Å": {"HSE06": 0.18, "DD-r²SCAN": 0.18, "HISS": 0.15, "r²SCAN": 0.18}, "part_of_each_relaxation_energy_from_ions_beyond_the_cell_eV": 0.28, "states": [{"charge": 1, "net_spin_μB": 0, "structure_in_HSE06": "One Zr lies on a 7-fold site of Hf, with 7 O at 2.12 to 2.22 Å and 1 N at 2.14 Å. One N lies between the sites, with 2 O at 1.43 to 1.47 Å, 1 Zr at 2.14 Å and 1 Hf at 2.46 Å. Those two atoms are 2.14 Å apart.", "relaxation_energy_eV": {"HSE06": 0.97, "DD-r²SCAN": 1.02, "HISS": 0.99, "r²SCAN": 0.88}, "phonon_energy_meV": {"HSE06": 40, "DD-r²SCAN": 42, "HISS": 46, "r²SCAN": 38}, "Huang_Rhys_factor": {"HSE06": 20.0, "DD-r²SCAN": 21.0, "HISS": 19.0, "r²SCAN": 19.0}}, {"charge": 0, "net_spin_μB": 1, "structure_in_HSE06": "One Zr lies on a 7-fold site of Hf, with 7 O at 2.14 to 2.23 Å and 1 N at 2.19 Å. One N lies between the sites, with 2 O at 1.44 to 1.46 Å, 1 Zr at 2.19 Å and 1 Hf at 2.39 Å. Those two atoms are 2.19 Å apart.", "relaxation_is_a_rough_one_from_an_extended_curve_in": "HSE06, DD-r²SCAN and r²SCAN", "relaxation_energy_eV": {"HSE06": 0.75, "DD-r²SCAN": 0.83, "HISS": 0.86, "r²SCAN": 0.64}, "phonon_energy_meV": {"HSE06": 36, "DD-r²SCAN": 38, "HISS": 43, "r²SCAN": 32}, "Huang_Rhys_factor": {"HSE06": 16.0, "DD-r²SCAN": 18.0, "HISS": 17.0, "r²SCAN": 14.0}}], "electron_capture": {"reaction": "Zr_Hf–N_i(+1) + e⁻ → Zr_Hf–N_i(0)", "centre": "attractive", "energy_released_eV": {"HSE06": 0.46, "DD-r²SCAN": 0.85, "HISS": 0.67, "r²SCAN": 0.16}, "barrier_rests_on_an_extended_curve_in": "HSE06, DD-r²SCAN and r²SCAN", "barrier_on_the_curves_eV": {"HSE06": 0.03, "DD-r²SCAN": 0.0, "HISS": 0.01}, "Marcus's_barrier_eV": {"HSE06": 0.05, "DD-r²SCAN": 0.0, "HISS": 0.02, "r²SCAN": 0.12}, "absorbed_light_that_frees_the_carrier_eV": {"HSE06": 1.43, "DD-r²SCAN": 1.87, "HISS": 1.66, "r²SCAN": 1.04}, "doubts_on_the_cross_section": "A value over 2.7e-14 cm² passes what s-wave scattering allows at 300 K, so it only shows that the capture is very fast.", "direct_multiphonon_cross_section_at_300_K_cm²": {"HSE06": 1.3e-13, "DD-r²SCAN": 4e-13, "HISS": 2e-13, "r²SCAN": 1.1e-14}, "its_range_among_the_hybrids_in_decades": 0.5, "in_HSE06": {"coupling_eV_per_u½Å": 0.059, "coupling_taken_at": "Zr_Hf–N_i(0)", "Sommerfeld_factor_at_300_K": 10.0, "coefficient_at_300_K_cm³_per_s": 1.2e-06, "cross_section_cm²": {"150 K": 2.5e-13, "450 K": 9.3e-14}, "its_activation_energy_near_300_K_eV": -0.02}}, "hole_capture": {"reaction": "Zr_Hf–N_i(0) + h⁺ → Zr_Hf–N_i(+1)", "centre": "neutral", "energy_released_eV": {"HSE06": 5.26, "DD-r²SCAN": 5.73, "HISS": 5.91, "r²SCAN": 4.43}, "barrier_on_the_curves_eV": {"HSE06": "over 2.5", "DD-r²SCAN": "over 2.5", "HISS": "over 2.5", "r²SCAN": "over 2.5"}, "Marcus's_barrier_eV": {"HSE06": "over 2.5", "DD-r²SCAN": "over 2.5", "HISS": "over 2.5", "r²SCAN": "over 2.5"}, "emitted_light_eV": {"HSE06": 4.29, "DD-r²SCAN": 4.71, "HISS": 4.91, "r²SCAN": 3.54}, "its_width_at_0_K_eV": {"HSE06": 0.54, "DD-r²SCAN": 0.55, "HISS": 0.56, "r²SCAN": 0.53}, "doubts_on_the_cross_section": "In HSE06 the capture releases over three times its relaxation energy, where one vibration gives far too little, and other routes usually take over. The coupling along the line is very weak, as it is where symmetry forbids it, so other vibrations, or a band just past the edge, may carry the capture.", "direct_multiphonon_cross_section_at_300_K_cm²": {"HSE06": "under 1e-24", "DD-r²SCAN": "under 1e-24", "HISS": "under 1e-24", "r²SCAN": "under 1e-24"}, "in_HSE06": {"coupling_eV_per_u½Å": 0.0004, "coupling_taken_at": "Zr_Hf–N_i(0)", "Sommerfeld_factor_at_300_K": 1.0}}, "agreement_between_methods": {"the_level_lies": {"in the gap's upper half": "HSE06, DD-r²SCAN, HISS and r²SCAN"}, "the_lower_barrier_on_the_curves_is": {"the electron's": "HSE06, DD-r²SCAN, HISS and r²SCAN"}, "the_electron's_capture_is": {"not inverted": "HSE06, HISS and r²SCAN", "inverted": "DD-r²SCAN"}, "the_hole's_capture_is": {"inverted": "HSE06, DD-r²SCAN, HISS and r²SCAN"}, "range_of_λ_among_the_hybrids_as_percent_of_its_mean": 8}, "atoms_in_HSE06": {"orbital_that_takes_the_carrier": "By Löwdin's projections at x = 0.5 and one k-point, which can make like atoms differ, it has 54% on Zr1 (mostly d), 6% on Hf4 (mostly d) and 5% on Hf2 (mostly d), and 4% on the half of the atoms that is furthest from the defect.", "bonds_and_near_distances_that_change_most_Å_from_+1_to_0": ["O5–Hf2 2.249 → 2.125", "O3–Zr1 2.116 → 2.230", "O5–Zr1 2.122 → 2.230", "O4–Zr1 2.118 → 2.205", "Hf1–N1 2.461 → 2.395", "O2–Zr1 2.157 → 2.213"], "columns": "atom | place at x = 0, in Å from the defect's middle | move to x = 1, in Å | moments at x = 0 and 1, in μB | Bader charges likewise", "nearest_atoms": ["Zr1 | -0.90 0.02 0.57 | 0.03 -0.09 0.02 | 0.00 0.51 | 2.65 2.30", "N1 | 0.90 -0.02 -0.57 | 0.04 0.03 -0.04 | 0.00 0.01 | -0.16 -0.17", "O1 | 0.67 -1.37 -0.14 | 0.05 0.02 -0.06 | 0.00 0.01 | -0.95 -0.97", "O2 | 1.11 0.79 0.63 | 0.06 -0.01 -0.03 | 0.00 0.01 | -0.98 -0.99", "O3 | -1.47 1.48 -0.85 | 0.00 0.01 -0.04 | 0.00 0.02 | -1.39 -1.40", "O4 | -1.83 1.51 1.76 | -0.02 0.01 0.01 | 0.00 0.01 | -1.40 -1.41", "O5 | -2.35 -1.19 1.55 | -0.15 0.01 0.09 | 0.00 0.05 | -1.40 -1.44", "O6 | -0.01 -0.69 2.42 | -0.01 0.01 0.04 | 0.00 0.01 | -1.36 -1.37", "O7 | -1.80 -1.10 -1.06 | -0.02 -0.02 -0.05 | 0.00 0.03 | -1.40 -1.42", "O8 | 0.90 -0.85 -2.87 | 0.01 -0.01 -0.02 | 0.00 0.00 | -1.34 -1.34", "Hf1 | 2.50 0.34 -2.41 | -0.01 0.00 0.00 | 0.00 0.01 | 2.77 2.76", "O9 | 1.49 2.04 -1.84 | 0.02 0.03 -0.02 | 0.00 0.00 | -1.34 -1.34", "O10 | 3.30 -1.15 -1.07 | 0.01 0.00 0.00 | 0.00 0.00 | -1.40 -1.40", "Hf2 | -3.41 0.37 2.77 | 0.01 0.00 0.00 | 0.00 0.04 | 2.77 2.76", "Hf3 | -2.97 -2.66 0.13 | 0.04 0.04 0.02 | 0.00 0.08 | 2.77 2.73", "Hf4 | -1.17 -2.21 3.19 | -0.02 0.01 -0.02 | 0.00 0.07 | 2.78 2.74"]}, "curves_in_HSE06": {"columns": "x | Q in u½Å | the cell's energy in eV above its own minimum, of Zr_Hf–N_i(+1) | of Zr_Hf–N_i(0). Brackets mark a point that the curve leaves out, as one charge's electrons are changing their state there or before it, and a dash one that wasn't obtained.", "points": ["-1.89 | -3.57 | 2.606 | –", "-1.40 | -2.64 | 1.405 | –", "-0.92 | -1.74 | 0.604 | (0.990)", "-0.45 | -0.85 | 0.142 | (0.547)", "0.00 | 0.00 | 0.000 | (0.394)", "0.25 | 0.47 | 0.043 | 0.269", "0.50 | 0.94 | 0.172 | 0.129", "0.75 | 1.41 | 0.385 | 0.034", "1.00 | 1.89 | 0.681 | 0.000", "1.51 | 2.85 | 1.543 | 0.156", "2.00 | 3.77 | 2.669 | 0.609", "2.50 | 4.72 | 4.139 | 1.403", "3.03 | 5.72 | 6.008 | 2.599"]}, "host_crystal": {"primitive_cell_Å": ["5.1136 0.0000 -0.0068", "0.0000 5.1816 0.0000", "-0.8647 0.0000 5.2237"], "supercell_matrix": [[-1, 2, -1], [1, 2, 1], [2, -1, -1]], "nearest_image_Å": 12.4, "means_over_directions_in_r²SCAN": {"optical_permittivity": 4.55, "static_permittivity": 17.6, "mean_longitudinal_optical_phonon_meV": 83}, "masses_of_one_band_and_valley_in_HSE06": {"electron": {"density_of_states": 1.6, "harmonic_mean": 1.3}, "hole": {"density_of_states": 3.1, "harmonic_mean": 2.7}}}, "notes_on_the_results": {"notes_with_values_in_HSE06_unless_they_name_another_method": ["This Zr_Hf–N_i(0) lies 2.67 eV above the lowest that was found at that charge, and so is metastable. The level between the two charges' lowest states is at 2.59 eV from the valence band's edge.", "Zr_Hf–N_i(0) is never the lowest charge (a negative U), by at least 0.05 eV: +1 and -1 are equal at 2.55 eV from the valence band's edge."]}, "run_times": ["HSE06 relaxation and search for lower electronic states in our DFT code, 4 runs (145 atoms): 33 to 54 s each on one H100.", "HSE06 in our DFT code: both charges' relaxations, the points of both curves, and the searches for lower electronic states (145 atoms): 263 s on one H100.", "HSE06 relaxation of the perfect supercell, and band edges in the primitive cell, in our DFT code (144 atoms): 19 s on one H200.", "HSE06 electron–phonon couplings with the band edges in our DFT code (145 atoms): 122 s on one H100.", "DD-r²SCAN in our DFT code: both charges' relaxations, the points of both curves, and the searches for lower electronic states (145 atoms): 312 s on one H100.", "DD-r²SCAN relaxation of the perfect supercell, and band edges in the primitive cell, in our DFT code (144 atoms): 17 s on one H200.", "HISS in our DFT code: both charges' relaxations, the points of both curves, and the searches for lower electronic states (145 atoms): 306 s on one H100.", "HISS relaxation of the perfect supercell, and band edges in the primitive cell, in our DFT code (144 atoms): 49 s on one H200.", "r²SCAN in our DFT code: both charges' relaxations, the points of both curves, and the searches for lower electronic states (145 atoms): 1,163 s on 32 vCPUs (Intel Xeon 6975P-C).", "r²SCAN relaxation of the perfect supercell, and band edges in the primitive cell, in our DFT code (144 atoms): 20 s on 32 vCPUs (AMD EPYC)."]}